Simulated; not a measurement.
{"formula": "Ba2B4Se13", "space_group": "P2_1/c", "property": "spin–orbit splittings at the band edges", "method": {"name": "r²SCAN with spin–orbit coupling", "program": "dft", "known_error": "In our tests on 11 semiconductors with no atom heavier than tellurium, r²SCAN's split-off energies were typically 5% under the measured ones (in Carrier and Wei, arXiv:cond-mat/0403409), while its gaps are usually too narrow, and its spin splittings have had only one test against measurement (Sakano et al., arXiv:1205.3005)."}, "notes": ["The bands, and so the gap, were made self-consistent with spin–orbit coupling, with no atom moved.", "The crystal has an inversion, which with time reversal keeps every level twofold, so no band's spins are split.", "Coordinates of k are in the reciprocal axes of the conventional cell.", "The remaining notes are on the crystal's structure and ground state.", "The gap in r²SCAN is typically 20 to 30% too narrow, by our tests."], "values": {"r²SCAN_gap_without_the_coupling_eV": 1.62, "r²SCAN_gap_with_the_coupling_eV": 1.62, "valence_top_at": "near k = (0.5, 0.04, 0)", "conduction_bottom_at": "Γ", "valence_spin_splitting_meV": 0, "valence_spin_splitting_coefficient_α_eV_Å": 0, "conduction_spin_splitting_meV": 0, "conduction_spin_splitting_coefficient_α_eV_Å": 0}, "structure": {"cell": {"a": 12.89, "b": 11.791, "c": 13.103, "beta": 103.54}, "sites": [["Ba", "4e", 0.1028, 0.1008, 0.2197], ["Ba", "4e", 0.3624, 0.5909, 0.1081], ["B", "4e", 0.0299, 0.726, 0.0876], ["B", "4e", 0.2167, 0.2204, 0.52], ["B", "4e", 0.2368, 0.7314, 0.2948], ["B", "4e", 0.4842, 0.7269, 0.3993], ["Se", "4e", 0.0395, 0.1501, 0.8381], ["Se", "4e", 0.0864, 0.1153, 0.4878], ["Se", "4e", 0.1026, 0.6823, 0.4905], ["Se", "4e", 0.1323, 0.6254, 0.1951], ["Se", "4e", 0.1655, 0.6734, 0.8915], ["Se", "4e", 0.1849, 0.1131, 0.9844], ["Se", "4e", 0.2821, 0.2061, 0.6777], ["Se", "4e", 0.2976, 0.6422, 0.7144], ["Se", "4e", 0.3107, 0.1433, 0.433], ["Se", "4e", 0.3543, 0.621, 0.3706], ["Se", "4e", 0.419, 0.1545, 0.1857], ["Se", "4e", 0.4415, 0.6087, 0.8637], ["Se", "4e", 0.4552, 0.2255, 0.9426]], "relaxed_in": "r²SCAN", "starting_structure": "a measured one from the Crystallography Open Database"}, "ground_state": {"method": "r²SCAN", "program": "dft", "energy_above_hull_meV_per_atom": 0, "magnetic_order": "none"}, "notes_on_the_results": {"notes": ["Without the coupling, neither edge is a threefold level that lies clear of the other bands, so no split-off energy is given."]}, "run_times": {"this_property": ["r²SCAN+SOC single point with band energies (76 atoms, 6 k-points, with a search for the band edges over many further k-points): 3.8 min on 16 vCPUs (AMD EPYC)."]}}